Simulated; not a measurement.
{"formula": "LiHgZn2F8", "space_group": "Cmmm", "property": "Bader charges", "method": {"name": "r²SCAN, with Bader's analysis of the density", "program": "our DFT code", "known_error": "In our tests on over 100 crystals, our DFT code's and VASP's mean charges of an element differed by 0.01 e in the median, and by about 0.3 e at most, in perchlorates, where our DFT code's match a calculation with all the electrons."}, "notes": ["Sites are numbered by element in the order of the structure's list, and are given only where an element's atoms differ by 0.05 e or more.", "A Bader charge is not an oxidation state: in a salt it's usually smaller, and in an alloy it also counts how the atoms share the space.", "Our own script averages the atoms' charges, and gives any maximum of the density on a bond between two like atoms of a non-metal or metalloid to those atoms.", "The values leave out spin–orbit coupling.", "The remaining notes are on the crystal's structure and ground state.", "r²SCAN can choose the wrong magnetic order, or give one to a crystal that really has none."], "caution": "The crystal's structure or ground state is in some doubt; see the notes after the results.", "structure": {"cell": {"a": 6.804, "b": 7.123, "c": 6.179}, "sites": [["Li", "2a", 0, 0, 0], ["Hg", "2d", 0, 0, 0.5], ["Zn", "4l", 0, 0.5, 0.2387], ["F", "4i", 0, 0.3116, 0], ["F", "4j", 0, 0.327, 0.5], ["F", "8o", 0.1995, 0, 0.2383]], "relaxed_in": "r²SCAN", "starting_structure": "a calculated one from the Alexandria database"}, "values": {"mean_charges_e": {"Li": 0.93, "Hg": 1.6, "Zn": 1.55, "F": -0.7}, "charges_of_unlike_sites_e": {"F1": -0.76, "F2": -0.75, "F3": -0.65}, "mean_basin_volumes_Å3": {"Li": 3.1, "Hg": 15.9, "Zn": 8.6, "F": 14.2}}, "ground_state": {"method": "r²SCAN", "program": "our DFT code", "energy_above_hull_meV_per_atom": 34, "magnetic_order": "antiferromagnetic"}, "notes_on_the_results": {"notes": ["The remaining notes are on the crystal's structure and ground state.", "In r²SCAN, a gap as narrow as this crystal's is often half the real one, or less."]}, "run_times": {"this_property": ["Our DFT code, r²SCAN single point with Bader charges (24 atoms, 384 k-points, spin-polarised): 94 s on 16 vCPUs (Intel Xeon)."]}}